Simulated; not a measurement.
{"formula": "Li5SbSe4", "space_group": "Immm", "property": "effective masses", "method": {"name": "r²SCAN without spin–orbit coupling or phonons, as the bare bands' conductivity masses, averaged over each edge's carriers at 300 K", "program": "The DFT code and BoltzTraP2 26.3.1", "known_error": "In our tests against HSE06 with spin–orbit coupling, r²SCAN's mean masses were 8% off for the electrons of 12 semiconductors and 13% off for the holes of nine, which were mostly too light."}, "notes": ["A carrier's mass is the harmonic mean over directions.", "The distance to the next band is the least at one k-point, among the states within 0.1 eV of the edge.", "Spin–orbit coupling on its heavy atoms can change the masses markedly.", "Values are capped at 50 mₑ. A heavier mass is only rough, and the interpolation's noise can make it far too light.", "Coordinates of k are in the reciprocal axes of the conventional cell.", "The remaining notes are on the crystal's structure and ground state.", "The gap in r²SCAN is typically 20 to 30% too narrow, by our tests."], "values": {"electron_mass_mₑ": 0.4, "electron_masses_by_direction_mₑ": {"along a": 0.19, "along b": 0.55, "along c": 1.9}, "electron_density_of_states_mass_mₑ": 0.83, "effective_density_of_conduction_states_at_300_K_per_cm3": 1.9e+19, "conduction_bottom_at": "zone-boundary point k = (0, 0.5, 0.5)", "distance_to_the_next_conduction_band_eV": 0.77, "hole_mass_mₑ": 0.42, "hole_masses_by_direction_mₑ": {"along a": 0.25, "along b": 0.32, "along c": "over 50"}, "hole_density_of_states_mass_mₑ": 2.2, "effective_density_of_valence_states_at_300_K_per_cm3": 8e+19, "valence_top_at": "near k = (0.16, 0.5, 0.47)", "distance_to_the_next_valence_band_eV": 1.34}, "structure": {"cell": {"a": 4.084, "b": 7.508, "c": 13.882}, "sites": [["Li", "2a", 0, 0, 0], ["Li", "8l", 0, 0.2059, 0.3207], ["Sb", "2d", 0.5, 0, 0.5], ["Se", "4h", 0, 0.2688, 0.5], ["Se", "4j", 0.5, 0, 0.2872]], "relaxed_in": "r²SCAN", "starting_structure": "a calculated one from the Alexandria database"}, "ground_state": {"method": "r²SCAN", "program": "dft", "energy_above_hull_meV_per_atom": 58, "magnetic_order": "none"}, "notes_on_the_results": {"notes": ["Holes, whose edge lies at a point near k = (0.16, 0.5, 0.47): 0.25 mₑ along a, 0.32 along b and 330 along c, with a harmonic mean of 0.42. Their density-of-states mass, with all bands and valleys, is 2.16 mₑ. At the edge's own wavevector, the next band lies 1.53 eV lower. Among the states within 0.1 eV of the edge, that vertical distance falls to about 1.34 eV."]}, "run_times": {"this_property": ["r²SCAN single point with band energies, 2 runs (10 atoms, 48 k-points): 8 s (bands at 1 k-point) and 15 s (bands at 51 k-points) on 4 vCPUs (Intel Xeon).", "r²SCAN single point with band energies, 5 runs (10 atoms, 48 k-points): from 6 s (bands at 254 k-points) to 15 s (bands at 320 k-points) on 16 vCPUs, summing to 54 s.", "BoltzTraP2, band interpolation and Boltzmann transport (10 atoms, 2 bands, 703 irreducible k-points): 19 s on 4 vCPUs (AMD EPYC).", "Together these used 17 vCPU-minutes."]}}